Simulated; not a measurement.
{"formula": "NaCl", "space_group": "Fm-3m", "property": "relaxed structure and ground state", "method": {"name": "vdW-DF3-opt2", "program": "VASP 6.6.1", "in_general": "The crystal is relaxed with density functional theory in VASP, a plane-wave PAW code, using vdW-DF3-opt2, a nonlocal van der Waals functional, with spin. DFT starts from a learned potential's guess (PET-MAD or PET-OMat) where that lies near the starting structure, and from the starting structure too where the guess goes far. A few collinear magnetic orders are tried wherever a moment survives, and the relaxation keeps the starting symmetry unless such an order lowers it. All this is at 0 K, for perfectly ordered crystals, without zero-point energy, spin–orbit coupling or a Hubbard U. VASP gives the energies, forces and stresses, and our own optimiser moves the atoms and the cell, with the stress corrected for the finite cutoff."}, "values": {"volume_Å3_per_atom": 21.86, "density_g_per_cm3": 2.22, "formation_energy_eV_per_atom": -1.994, "band_gap_eV": 5.04, "least_direct_gap_eV": 5.04, "magnetic_order": "none"}, "structure": {"cell": {"a": 5.592}, "sites": [["Na", "4a", 0, 0, 0], ["Cl", "4b", 0.5, 0.5, 0.5]], "relaxed_in": "vdW-DF3-opt2", "starting_structure": "a measured one from the Crystallography Open Database", "before_relaxation": {"space_group": "Fm-3m", "cell": {"a": 5.639}, "sites": [["Na", "4a", 0, 0, 0], ["Cl", "4b", 0.5, 0.5, 0.5]]}}, "measured": ["Measured at 295 K: a = 5.639 Å (Jürgens et al., Inorganic Chemistry, 2000; COD 4300180). The relaxed volume is 2.5% smaller."], "notes_on_the_results": {"notes": ["Relaxed NaCl: space group Fm-3m, 2 atoms in the primitive cell, 21.86 Å³ per atom, 2.22 g/cm³", "Neighbours: Na has 6 Cl at 2.80 Å [NaCl₆ octahedron]. Cl has 6 Na at 2.80 Å. The shortest Na–Na distance is 3.95 Å.", "Formation energy: −1.994 eV per atom, from bcc Na (space group Im-3m) and Cl₂ molecules.", "Magnetism: no moments survive from a start with parallel spins.", "Band gap (vdW-DF3-opt2): 5.04 eV, direct, at Γ."]}, "run_times": {"this_calculation": ["VASP, vdW-DF3-opt2 single point, 2 runs (2 atoms): 8 s (5×5×5 k-mesh, spin-polarised, light settings) and 9 s (432 k-points) on 16 vCPUs (AMD EPYC).", "The learned potential PET-OMat, finite-difference Hessian to precondition DFT's relaxation (2 atoms): 15 s on 4 vCPUs (AMD EPYC).", "VASP, vdW-DF3-opt2 relaxation (2 atoms, 5×5×5 k-mesh, 2 steps): 12 s on 16 vCPUs (AMD EPYC).", "VASP, vdW-DF3-opt2 single point with band energies (2 atoms, 6×6×6 k-mesh, bands at 70 k-points): 12 s on 16 vCPUs (Intel Xeon).", "Together these used 12 vCPU-minutes."]}}